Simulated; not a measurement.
{"formula": "FeGa2S4", "space_group": "I-4", "property": "electric field gradients and quadrupole couplings", "method": {"name": "r²SCAN", "program": "dft", "known_error": "In our tests on 74 crystals, none a known magnet or with a U, 83 quadrupole couplings lay typically 10% from the measured ones, but small ones can be far off, and in four salts with nearly degenerate d orbitals Fe's Mössbauer splittings were mostly 1.6 to 3 times too large."}, "notes": ["The gradients are for atoms at rest. Vzz is the tensor's principal value of largest size. A coupling is the size of eQVzz/h, for the isotope's tabulated quadrupole moment Q (Stone, IAEA, INDC(NDS)-0833, 2021). A site's number counts its element's sites in the structure's order.", "The gradients are those of the magnetic state, whose order, uneven filling of the orbitals or slight distortion can give a site a gradient or an asymmetry that the structure's symmetry forbids. Where it makes a site's atoms differ, the largest is given. An NQR line leaves out the hyperfine field of that order, which would split it.", "The remaining notes are on the crystal's structure and ground state.", "r²SCAN can choose the wrong magnetic order, or give one to a crystal that really has none."], "caution": "The crystal's structure or ground state is in some doubt; see the notes after the results.", "values": {"sites": {"Fe": {"Vzz_1e21_V_per_m2": -14.5, "asymmetry": 0.29}, "Ga1": {"Vzz_1e21_V_per_m2": 0.51, "asymmetry": 0.08, "Vzz_axis": "along c", "isotope": "69Ga", "quadrupole_coupling_size_MHz": 2.12, "highest_NQR_line_MHz": 1.06}, "Ga2": {"Vzz_1e21_V_per_m2": -0.108, "asymmetry": 0.23, "Vzz_axis": "at right angles to c", "isotope": "69Ga", "quadrupole_coupling_size_MHz": 0.445, "highest_NQR_line_MHz": 0.224}, "S": {"Vzz_1e21_V_per_m2": -9.69, "asymmetry": 0.66, "isotope": "33S", "quadrupole_coupling_size_MHz": 16.3, "highest_NQR_line_MHz": 8.69}}}, "structure": {"cell": {"a": 5.389, "c": 10.209}, "sites": [["Fe", "2a", 0, 0, 0], ["Ga", "2b", 0, 0, 0.5], ["Ga", "2c", 0, 0.5, 0.25], ["S", "8g", 0.252, 0.2553, 0.8716]], "relaxed_in": "r²SCAN", "starting_structure": "a calculated one from the Alexandria database"}, "ground_state": {"method": "r²SCAN", "program": "dft", "energy_above_hull_meV_per_atom": 9, "magnetic_order": "antiferromagnetic"}, "notes_on_the_results": {"notes": ["By Löwdin's projections, Ga1's p orbital along the axis of Vzz holds 0.55 electrons, and the two across it 0.57 each on average; Ga2's p orbital along the axis of Vzz holds 0.56 electrons, and the two across it 0.57 each on average. These counts move charge from anions to cations, so they compare only between sites with like neighbours, and to about 0.03 electron. In our tests an imbalance of under 0.2 electron followed the gradient poorly.", "The remaining notes are on the crystal's structure and ground state.", "The crystal lies 9 meV per atom above another structure of this formula, one from our own calculations in space group P-42m.", "Without a U, the gap in r²SCAN of a compound with moments on an open d shell can be several times too narrow."]}, "run_times": {"this_property": ["r²SCAN single point with electric field gradients (14 atoms, 128 k-points, spin-polarised): 29 s on 16 vCPUs (AMD EPYC).", "r²SCAN single point (14 atoms, 128 k-points, spin-polarised): 33 s on 16 vCPUs (AMD EPYC).", "Together these used 17 vCPU-minutes."]}}